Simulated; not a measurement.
{"formula": "C36H26Cl2N2O8", "space_group": "P-1", "property": "electric field gradients and quadrupole couplings", "method": {"name": "r²SCAN+rVV10", "program": "dft", "known_error": "In our tests on 74 crystals, 83 quadrupole couplings of various elements lay typically 10% from the measured ones, and within 25% four times in five, though small ones can be far off."}, "notes": ["The gradients are for atoms at rest. Vzz is the tensor's principal value of largest size. A coupling is the size of eQVzz/h, for the isotope's tabulated quadrupole moment Q (Stone, IAEA, INDC(NDS)-0833, 2021). A site's number counts its element's sites in the structure's order.", "Our tests had no ²H, and no ¹⁴N in a molecule. Where water or a CH₃, NH₃ or NH₄ group turns, a measured coupling is an average, and can be far smaller.", "The remaining notes are on the crystal's structure and ground state.", "In a crystal of molecules, the gap in r²SCAN+rVV10 was typically 35 to 45% narrower than by G₀W₀ in our tests."], "caution": "Some of these results are doubtful; see the notes after them.", "values": {"sites": {"C1": {"Vzz_1e21_V_per_m2": 3.7, "asymmetry": 0.19}, "C2": {"Vzz_1e21_V_per_m2": 2.65, "asymmetry": 0.24}, "C3": {"Vzz_1e21_V_per_m2": 3.15, "asymmetry": 0.07}, "C4": {"Vzz_1e21_V_per_m2": 3.86, "asymmetry": 0.31}, "C5": {"Vzz_1e21_V_per_m2": 2.49, "asymmetry": 0.49}, "C6": {"Vzz_1e21_V_per_m2": 2.69, "asymmetry": 0.36}, "C7": {"Vzz_1e21_V_per_m2": 3.09, "asymmetry": 0.02}, "C8": {"Vzz_1e21_V_per_m2": 2.18, "asymmetry": 0.66}, "C9": {"Vzz_1e21_V_per_m2": 2.42, "asymmetry": 0.29}, "C10": {"Vzz_1e21_V_per_m2": 3.41, "asymmetry": 0.6}, "C11": {"Vzz_1e21_V_per_m2": 3.58, "asymmetry": 0.2}, "C12": {"Vzz_1e21_V_per_m2": 2.59, "asymmetry": 0.32}, "C13": {"Vzz_1e21_V_per_m2": -3.68, "asymmetry": 0.65}, "C14": {"Vzz_1e21_V_per_m2": 3.96, "asymmetry": 0.11}, "C15": {"Vzz_1e21_V_per_m2": 2.74, "asymmetry": 0.07}, "C16": {"Vzz_1e21_V_per_m2": 3.0, "asymmetry": 0.3}, "C17": {"Vzz_1e21_V_per_m2": -3.2, "asymmetry": 0.86}, "C18": {"Vzz_1e21_V_per_m2": -3.32, "asymmetry": 0.78}, "H1": {"Vzz_1e21_V_per_m2": 2.86, "asymmetry": 0.03, "isotope": "2H", "quadrupole_coupling_size_MHz": 0.198, "highest_NQR_line_MHz": 0.15}, "H2": {"Vzz_1e21_V_per_m2": 2.82, "asymmetry": 0.06, "isotope": "2H", "quadrupole_coupling_size_MHz": 0.195, "highest_NQR_line_MHz": 0.149}, "H3": {"Vzz_1e21_V_per_m2": 2.83, "asymmetry": 0.08, "isotope": "2H", "quadrupole_coupling_size_MHz": 0.196, "highest_NQR_line_MHz": 0.151}, "H4": {"Vzz_1e21_V_per_m2": 2.87, "asymmetry": 0.07, "isotope": "2H", "quadrupole_coupling_size_MHz": 0.198, "highest_NQR_line_MHz": 0.152}, "H5": {"Vzz_1e21_V_per_m2": 2.63, "asymmetry": 0.08, "isotope": "2H", "quadrupole_coupling_size_MHz": 0.182, "highest_NQR_line_MHz": 0.14}, "H6": {"Vzz_1e21_V_per_m2": 2.89, "asymmetry": 0.06, "isotope": "2H", "quadrupole_coupling_size_MHz": 0.2, "highest_NQR_line_MHz": 0.153}, "H7": {"Vzz_1e21_V_per_m2": 2.87, "asymmetry": 0.07, "isotope": "2H", "quadrupole_coupling_size_MHz": 0.198, "highest_NQR_line_MHz": 0.152}, "H8": {"Vzz_1e21_V_per_m2": 1.02, "asymmetry": 0.41, "isotope": "2H", "quadrupole_coupling_size_MHz": 0.07, "highest_NQR_line_MHz": 0.06}, "H9": {"Vzz_1e21_V_per_m2": 2.85, "asymmetry": 0.07, "isotope": "2H", "quadrupole_coupling_size_MHz": 0.197, "highest_NQR_line_MHz": 0.151}, "H10": {"Vzz_1e21_V_per_m2": 2.73, "asymmetry": 0.07, "isotope": "2H", "quadrupole_coupling_size_MHz": 0.189, "highest_NQR_line_MHz": 0.145}, "H11": {"Vzz_1e21_V_per_m2": 1.78, "asymmetry": 0.22, "isotope": "2H", "quadrupole_coupling_size_MHz": 0.123, "highest_NQR_line_MHz": 0.099}, "H12": {"Vzz_1e21_V_per_m2": 2.8, "asymmetry": 0.08, "isotope": "2H", "quadrupole_coupling_size_MHz": 0.194, "highest_NQR_line_MHz": 0.149}, "H13": {"Vzz_1e21_V_per_m2": 2.81, "asymmetry": 0.06, "isotope": "2H", "quadrupole_coupling_size_MHz": 0.194, "highest_NQR_line_MHz": 0.148}, "O1": {"Vzz_1e21_V_per_m2": -14.7, "asymmetry": 0.12, "isotope": "17O", "quadrupole_coupling_size_MHz": 9.13, "highest_NQR_line_MHz": 2.73}, "O2": {"Vzz_1e21_V_per_m2": -12.2, "asymmetry": 0.54, "isotope": "17O", "quadrupole_coupling_size_MHz": 7.58, "highest_NQR_line_MHz": 2.16}, "O3": {"Vzz_1e21_V_per_m2": -10.9, "asymmetry": 0.83, "isotope": "17O", "quadrupole_coupling_size_MHz": 6.76, "highest_NQR_line_MHz": 1.84}, "O4": {"Vzz_1e21_V_per_m2": 11.4, "asymmetry": 0.17, "isotope": "17O", "quadrupole_coupling_size_MHz": 7.04, "highest_NQR_line_MHz": 2.1}, "N": {"Vzz_1e21_V_per_m2": 2.41, "asymmetry": 0.48, "isotope": "14N", "quadrupole_coupling_size_MHz": 1.19, "highest_NQR_line_MHz": 1.04}, "Cl": {"Vzz_1e21_V_per_m2": 34.2, "asymmetry": 0.15, "Vzz_axis": "towards a neighbouring C", "isotope": "35Cl", "quadrupole_coupling_size_MHz": 67.6, "highest_NQR_line_MHz": 33.9}}}, "structure": {"cell": {"a": 7.108, "b": 9.794, "c": 11.743, "alpha": 66.33, "beta": 75.32, "gamma": 81.49}, "sites": [["C", "2i", -0.0006, 0.3497, 0.0401], ["C", "2i", 0.032, 0.7868, 0.3674], ["C", "2i", 0.0541, 0.8561, 0.2348], ["C", "2i", 0.0942, 0.1374, 0.5562], ["C", "2i", 0.1152, 0.5825, 0.8799], ["C", "2i", 0.1149, 0.4258, 0.9216], ["C", "2i", 0.1319, 0.6486, 0.418], ["C", "2i", 0.1484, 0.1872, 0.4281], ["C", "2i", 0.1672, 0.7891, 0.1547], ["C", "2i", 0.2307, 0.6908, 0.7581], ["C", "2i", 0.227, 0.3276, 0.8523], ["C", "2i", 0.2457, 0.5804, 0.3393], ["C", "2i", 0.2597, 0.6507, 0.2083], ["C", "2i", 0.2784, 0.102, 0.3613], ["C", "2i", 0.3224, 0.1596, 0.2277], ["C", "2i", 0.3632, 0.9607, 0.4242], ["C", "2i", 0.4424, 0.0786, 0.1632], ["C", "2i", 0.4823, 0.8849, 0.3548], ["H", "2i", -0.0013, 0.2298, 0.0726], ["H", "2i", 0.0212, 0.0364, 0.805], ["H", "2i", 0.0949, 0.2959, 0.3687], ["H", "2i", 0.1219, 0.5939, 0.5197], ["H", "2i", 0.1509, 0.028, 0.6118], ["H", "2i", 0.1801, 0.842, 0.0526], ["H", "2i", 0.2626, 0.268, 0.1742], ["H", "2i", 0.2952, 0.5301, 0.6915], ["H", "2i", 0.3238, 0.4742, 0.3777], ["H", "2i", 0.3357, 0.9079, 0.5269], ["H", "2i", 0.3887, 0.1159, 0.8257], ["H", "2i", 0.4757, 0.1173, 0.0605], ["H", "2i", 0.4507, 0.2249, 0.6029], ["O", "2i", 0.2406, 0.8194, 0.7473], ["O", "2i", 0.2567, 0.1928, 0.9185], ["O", "2i", 0.2819, 0.3825, 0.732], ["O", "2i", 0.3148, 0.6464, 0.6654], ["N", "2i", 0.4803, 0.0556, 0.7731], ["Cl", "2i", 0.3956, 0.562, 0.1101]], "relaxed_in": "r²SCAN+rVV10", "starting_structure": "a measured one from the Crystallography Open Database"}, "ground_state": {"method": "r²SCAN+rVV10", "program": "dft", "energy_above_hull_meV_per_atom": 237, "magnetic_order": "none"}, "notes_on_the_results": {"notes": ["By Löwdin's projections, Cl's p orbital along the axis of Vzz holds 1.28 electrons, and the two across it 1.93 each on average. These counts move charge from anions to cations, so they compare only between sites with like neighbours, and to about 0.03 electron. In our tests such counts followed large changes of a gradient, but not always those of about 10%.", "Where the asymmetry is near 1, Vzz's sign and axis say little.", "The remaining notes are on the crystal's structure and ground state.", "Its volume ends 7% smaller than in the measured structure from which it began. The calculation leaves out thermal and zero-point expansion."]}, "run_times": {"this_property": ["r²SCAN+rVV10 single point with electric field gradients (74 atoms, 60 k-points): 44 s on 16 vCPUs (Intel Xeon).", "r²SCAN+rVV10 single point (74 atoms, 60 k-points): 1.8 min on 16 vCPUs (Intel Xeon).", "Together these used 40 vCPU-minutes."]}}